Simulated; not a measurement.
{"formula": "MnPtAu2", "space_group": "P4/mmm", "property": "Mössbauer parameters", "of": {"nucleus": "197Au"}, "method": {"name": "r²SCAN", "program": "dft", "known_error": "Those of linear gold(I) were 11 to 38% too small, and those of square-planar gold(III) up to 1.9 mm/s off, most of all where the measured one is near zero. These runs use the DFT code's usual PAW data, as the ground state did."}, "notes": ["The hyperfine field rests on the calculated magnetic order, leaves out its orbital and dipolar parts, which can be as large, and isn't given as a value. It has hardly been tested at this nucleus, and may be several times off.", "Spin–orbit coupling is left out, which can move the gradients at and beside Pt and Au. In our tests it moved some heavy elements' by next to nothing, and Bi's in Bi₂Se₃ by over half.", "The gradients are those of the magnetic state, whose order, uneven filling of the orbitals or slight distortion can give a site a gradient or an asymmetry that the structure's symmetry forbids.", "A range runs over a site's atoms, which the magnetic state makes differ.", "The remaining notes are on the crystal's structure and ground state.", "r²SCAN can give a metal moments that are too large, or that the real one lacks, and can choose the wrong order."], "caution": "The crystal's structure or ground state is in some doubt; see the notes after the results.", "values": {"sites": {"Au": {"isomer_shift_mm_per_s": null, "quadrupole_splitting_mm_per_s": 1.38, "Vzz_1e21_V_per_m2": {"from": 12.1, "to": 12.5}, "asymmetry": {"from": 0.55, "to": 0.62}, "Vzz_axis": "at right angles to c", "contact_hyperfine_field_T": null}}}, "structure": {"cell": {"a": 4.001, "c": 4.051}, "sites": [["Mn", "1a", 0, 0, 0], ["Pt", "1c", 0.5, 0.5, 0], ["Au", "2e", 0, 0.5, 0.5]], "relaxed_in": "r²SCAN", "starting_structure": "a calculated one from the Alexandria database"}, "ground_state": {"method": "r²SCAN", "program": "dft", "energy_above_hull_meV_per_atom": 42, "magnetic_order": "antiferromagnetic"}, "notes_on_the_results": {"notes": ["The parameters are for atoms at rest. Velocities are for the γ ray of 77.3 keV. The splitting has the sign of eQVzz, for the ground level's tabulated quadrupole moment Q of +547 mb (Stone, IAEA, INDC(NDS)-0833, 2021).", "At Au the isomer shift comes out as +1.10 to +1.14 mm/s.", "At Au the calculation gives a contact hyperfine field of size 0.0 to 57.7 T.", "By Löwdin's projections in the DFT code, Au's d orbitals hold 9.70 electrons, and dxy + dx²−y² − (dxz + dyz)/2 − dz² is −0.02, with z along the axis of Vzz. These counts move charge from anions to cations, so they compare only between sites with like neighbours, and to about 0.03 electron. A positive imbalance makes Vzz more positive, but uneven p orbitals, which aren't counted, often outweigh it.", "The isomer shift is against a source in Pt, from the density at the nucleus by a straight line that is fitted to the measured shifts of 12 sites. It misses those by nearly a fifth of their range, so the shift isn't given as a value.", "The remaining notes are on the crystal's structure and ground state.", "In its magnetic order, a distortion strains the crystal by up to 0.4%, which is averaged out in the structure that is given."]}, "run_times": {"this_property": ["r²SCAN single point with electric field gradients (8 atoms, 3,120 k-points, spin-polarised): 2.0 min on 16 vCPUs (Intel Xeon).", "r²SCAN single point with electric field gradients on a coarser k-mesh as a check (8 atoms, 1,452 k-points, spin-polarised): 44 s on 16 vCPUs (Intel Xeon).", "r²SCAN single point (8 atoms, 648 k-points, spin-polarised): 23 s on 16 vCPUs (Intel Xeon).", "Together these used 51 vCPU-minutes."]}}